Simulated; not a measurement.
{"formula": "MgRuRhSn", "space_group": "F-43m", "property": "Bader charges", "method": {"name": "r²SCAN, with Bader's analysis of the density", "program": "our DFT code", "known_error": "In our tests on over 100 crystals, our DFT code's and VASP's mean charges of an element differed by 0.01 e in the median, and by about 0.3 e at most, in perchlorates, where our DFT code's match a calculation with all the electrons."}, "notes": ["A Bader charge is not an oxidation state: in a salt it's usually smaller, and in an alloy it also counts how the atoms share the space.", "Our own script averages the atoms' charges, and gives any maximum of the density on a bond between two like atoms of a non-metal or metalloid to those atoms.", "Electrons between the atoms, as in an electride, count as an atom's unless the density has a maximum there.", "The values leave out spin–orbit coupling."], "structure": {"cell": {"a": 6.277}, "sites": [["Mg", "4a", 0, 0, 0], ["Ru", "4c", 0.25, 0.25, 0.25], ["Rh", "4d", 0.75, 0.75, 0.75], ["Sn", "4b", 0.5, 0.5, 0.5]], "relaxed_in": "r²SCAN", "starting_structure": "a calculated one from the Open Quantum Materials Database"}, "values": {"mean_charges_e": {"Mg": 1.61, "Ru": -0.98, "Rh": -1.1, "Sn": 0.48}, "mean_basin_volumes_Å3": {"Mg": 5.0, "Ru": 20.2, "Rh": 20.1, "Sn": 16.4}}, "ground_state": {"method": "r²SCAN", "program": "our DFT code", "energy_above_hull_meV_per_atom": 0, "magnetic_order": "none"}, "run_times": {"this_property": ["Our DFT code, r²SCAN single point with Bader charges (4 atoms, 15×15×15 k-mesh): 14 s on 4 vCPUs (AMD EPYC)."]}}